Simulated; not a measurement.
{"material": "amorphous SiO₂/largely crystalline HfO₂ with an oxide layer of 75% Ta and 25% P", "family": "dipole layers between amorphous silica and largely crystalline hafnia", "design": {"dopant": "Ta", "codopant": "P", "share": 25}, "added_cations_1e14_per_cm2": {"P": 1.81, "Ta": 5.44}, "method": "Learned potentials made this structure. NEP89 quenched the two films, and PET-MAD relaxed them, and then, with every mass set to 25 u, melted the middle of the stack at 5000 K, held it at 3200 K for 4.5 ps, cooled it to 1400 K in 9 ps and then to 100 K, and relaxed it. r²SCAN at 500 eV (PAW, Γ point, dipole correction) then relaxed it for up to 12 steps, towards 0.12 eV/Å. Atoms tagged 0 stayed where the potentials put them, and those tagged 2 moved as one body. The undoped stacks' and crystalline oxides' values were calculated beforehand in the DFT code, with the same PAW files. A threshold shift is the vacuum step of a blank, which is the same stack with a layer of HfO₂, less this stack's. In trials with P alone, no chain of bonds joined the silica to the hafnia in 3 of 16 cells. The shift of such a cell is that of two separate faces with the oxide between them, and not of a bonded gate stack.", "check_against_measurements": "This method missed its check: for six elements, differences between mean shifts were 0.32 V off, where 0.25 was allowed and predicting no change gives 0.44. That supports a large change's direction, and not its size. The other quantities are unchecked.", "limits": "There is no silicon channel, gate metal or fixed charge, and the layer was put at the interface by hand. The potentials have no explicit long-range electrostatics. PET-MAD's energies favour large dipoles more than r²SCAN's do, so it probably exaggerates differences between layers. The slab's free faces can set its gap. The melt's height is fixed by an assumed volume for each oxide, which the added thickness mostly repeats.", "note": "This is one small glass. Its step scatters from glass to glass by 0.6 to 1.2 V, depending on the layer, so only the mean of many is a prediction. A state's shares are as the DFT code divides it among the atoms, and another division would give other shares.", "zero_of_the_shifts": "The blank only adds HfO₂ to HfO₂, which should shift nothing, yet its vacuum step lies 0.26 ± 0.05 V from that of the stack with no layer, for an unknown cause. So the zero of these shifts is unsure by about that much, and those from the blank were mostly more negative than the measured ones. This layer's mean shift is negative from the blank and positive from the stack with no layer, so the calculation doesn't show which way it moves a threshold.", "threshold_shift_of_all_cells_V": {"mean": -0.209, "standard_error": 0.077, "cells": 125, "mean_from_the_stack_with_no_layer": 0.042}, "r2SCAN": {"vacuum_step_hafnia_less_silica_eV": -1.148, "slab_gap_eV": 3.946, "highest_filled_state_shares": {"O": 0.95, "Si": 0.0, "Hf": 0.05, "Ta": 0.0, "P": 0.0}, "lowest_empty_state_shares": {"O": 0.35, "Si": 0.01, "Hf": 0.04, "Ta": 0.6, "P": 0.0}, "threshold_shift_V": -0.248, "largest_force_left_eV_per_angstrom": 0.057, "dopants": {"P": {"effective_coordination_number": 3.98, "oxygen_bond_angstrom": 1.53, "share_of_its_oxygens_on_Si": 0.25, "share_of_its_oxygens_on_Hf": 0.62}, "Ta": {"effective_coordination_number": 4.95, "oxygen_bond_angstrom": 1.937, "share_of_its_oxygens_on_Si": 0.23, "share_of_its_oxygens_on_Hf": 0.54}}, "Si_O_Si_bridges": 42, "oxygens_on_one_Si": 12, "O_O_bonds": 0}, "structure_from_the_learned_potentials": {"cell_angstrom": [10.5, 10.5, 30.0], "elements": "O O Si O Si O O O O O Si Si O O O O O O O Si O O Si O O O O O Si O O O O Si O Si O Si O O Si O O O Si O O O Si O Si Si Si Si Si O O O O O O O O O Si Si Si Si O Si O Si O O O Hf O O O O O O O Hf Hf O O O O O Hf Hf O O O O O O Hf Hf O O Hf O Hf O O Hf Hf O Hf Hf O O Hf O Hf O O Hf O O O O O O Hf O Hf O O Hf O O O Hf O Hf Hf O O Hf Hf O O Ta O Ta O Ta O O Ta O O O O O P O O P O O O O O O O O Ta Ta", "tags": "1110110010000111110001001100101010111010100110110100000000110000011111112122121211122221112122111121111112211221122212222121222211221112112221121111111111111111111111111111", "positions_angstrom": [[2.546, 3.942, 12.384], [10.393, 3.937, 9.641], [2.166, 0.57, 9.605], [2.556, 7.418, 8.843], [1.681, 2.816, 13.108], [5.11, 2.718, 11.765], [2.048, 0.667, 8.016], [3.734, 3.728, 6.082], [1.692, 9.549, 9.979], [0.396, 8.59, 7.798], [4.088, 7.032, 8.492], [5.14, 9.681, 6.963], [4.251, 5.845, 7.405], [2.604, 1.536, 13.47], [5.824, 8.222, 16.001], [9.366, 5.641, 11.94], [0.127, 7.32, 10.054], [2.498, 6.513, 12.268], [7.866, 5.01, 7.693], [4.957, 4.532, 6.766], [5.914, 10.472, 8.165], [8.324, 10.435, 9.321], [1.022, 4.642, 8.656], [4.654, 8.32, 7.702], [6.416, 1.177, 10.402], [6.293, 8.992, 10.305], [7.579, 8.41, 7.994], [7.849, 2.363, 8.432], [10.449, 2.63, 10.648], [9.134, 9.117, 5.921], [0.343, 2.752, 12.208], [1.551, 3.405, 7.744], [6.835, 4.143, 10.102], [1.189, 8.236, 9.146], [4.874, 0.275, 15.271], [9.367, 7.047, 11.069], [2.14, 9.412, 14.082], [7.139, 3.821, 8.512], [4.532, 5.063, 11.281], [9.204, 5.132, 5.55], [2.903, 5.18, 11.398], [6.347, 9.361, 5.888], [3.873, 10.435, 6.29], [2.174, 5.03, 9.876], [6.355, 7.411, 10.604], [7.524, 7.031, 5.807], [6.943, 4.508, 12.593], [1.048, 1.588, 10.124], [2.306, 0.413, 6.432], [3.65, 1.016, 10.135], [7.704, 5.474, 6.144], [7.001, 9.549, 8.988], [0.225, 5.644, 5.938], [2.143, 3.384, 6.202], [7.676, 8.526, 6.368], [5.615, 3.677, 7.983], [6.231, 4.824, 5.738], [2.024, 1.841, 5.699], [5.204, 6.78, 9.643], [8.952, 2.039, 10.771], [0.423, 7.21, 5.482], [0.58, 5.734, 7.531], [1.295, 9.807, 5.766], [1.266, 4.502, 5.373], [0.193, 8.676, 6.206], [5.854, 4.122, 11.423], [8.323, 5.181, 13.13], [7.879, 1.421, 9.759], [7.914, 6.988, 10.316], [2.003, 9.441, 17.273], [4.742, 0.166, 12.291], [4.96, 1.25, 11.105], [9.063, 6.965, 22.792], [9.414, 1.18, 18.304], [7.313, 9.717, 24.566], [5.566, 8.428, 24.186], [3.562, 9.828, 17.129], [2.068, 4.445, 22.602], [2.767, 5.917, 15.533], [3.817, 2.035, 24.625], [6.572, 2.956, 18.224], [3.755, 0.444, 21.03], [0.063, 8.039, 20.851], [9.07, 3.186, 24.19], [0.315, 0.601, 23.092], [5.571, 4.436, 22.606], [0.319, 2.035, 24.619], [2.431, 1.683, 18.182], [0.555, 0.212, 20.893], [5.424, 0.746, 18.827], [9.064, 8.429, 24.184], [7.507, 1.342, 19.049], [3.81, 9.719, 24.56], [7.314, 7.277, 24.613], [3.732, 5.838, 20.912], [8.81, 8.892, 18.76], [8.974, 8.525, 16.345], [5.602, 8.724, 18.684], [7.315, 5.846, 23.086], [1.175, 6.063, 16.933], [3.745, 3.342, 19.939], [9.538, 2.257, 15.697], [5.237, 9.864, 20.452], [0.74, 2.887, 20.08], [1.784, 8.929, 20.767], [3.812, 7.279, 24.612], [3.815, 4.474, 24.558], [2.242, 4.572, 20.349], [9.308, 0.275, 16.335], [0.311, 9.72, 24.557], [3.814, 5.848, 23.086], [5.159, 6.86, 19.808], [6.977, 7.663, 20.764], [7.319, 2.033, 24.627], [3.816, 0.601, 23.098], [0.317, 4.476, 24.554], [2.332, 7.388, 14.074], [5.569, 9.687, 22.608], [2.066, 6.967, 22.788], [5.57, 3.183, 24.193], [2.068, 1.715, 22.804], [9.116, 4.06, 14.052], [5.565, 6.961, 22.796], [0.369, 5.371, 21.01], [2.063, 9.691, 22.602], [9.067, 4.44, 22.603], [2.068, 3.187, 24.188], [5.568, 1.712, 22.811], [0.808, 1.067, 19.069], [7.337, 10.456, 20.678], [9.066, 1.715, 22.806], [7.317, 0.598, 23.099], [9.057, 4.49, 18.731], [0.758, 10.467, 16.884], [4.116, 3.628, 16.762], [2.064, 8.431, 24.182], [3.849, 8.339, 20.544], [4.217, 2.398, 18.377], [0.314, 5.85, 23.08], [7.32, 4.473, 24.561], [9.059, 9.69, 22.606], [9.584, 3.857, 20.534], [8.645, 8.684, 20.781], [0.316, 7.28, 24.608], [4.57, 6.293, 17.951], [5.515, 9.708, 16.995], [5.184, 5.954, 14.57], [4.611, 5.356, 16.33], [0.341, 7.238, 14.438], [3.703, 10.454, 13.871], [1.019, 3.305, 14.541], [9.429, 8.237, 12.189], [6.006, 7.571, 14.016], [10.34, 4.646, 16.175], [10.193, 6.999, 17.922], [6.05, 7.181, 12.154], [7.289, 0.172, 17.014], [1.716, 9.564, 18.895], [10.105, 3.558, 15.14], [9.712, 10.084, 14.487], [1.927, 5.291, 18.513], [8.902, 7.761, 17.702], [7.741, 6.799, 17.826], [7.384, 8.889, 14.033], [1.836, 7.98, 16.646], [4.311, 8.445, 13.819], [8.091, 2.558, 20.453], [6.429, 5.254, 19.773], [8.001, 6.493, 14.045], [6.484, 4.952, 16.514], [7.282, 4.764, 18.228], [9.246, 8.336, 14.073]]}, "structure_after_r2SCAN": {"cell_angstrom": [10.5, 10.5, 30.0], "elements": "O O Si O Si O O O O O Si Si O O O O O O O Si O O Si O O O O O Si O O O O Si O Si O Si O O Si O O O Si O O O Si O Si Si Si Si Si O O O O O O O O O Si Si Si Si O Si O Si O O O Hf O O O O O O O Hf Hf O O O O O Hf Hf O O O O O O Hf Hf O O Hf O Hf O O Hf Hf O Hf Hf O O Hf O Hf O O Hf O O O O O O Hf O Hf O O Hf O O O Hf O Hf Hf O O Hf Hf O O Ta O Ta O Ta O O Ta O O O O O P O O P O O O O O O O O Ta Ta", "tags": "1110110010000111110001001100101010111010100110110100000000110000011111112122121211122221112122111121111112211221122212222121222211221112112221121111111111111111111111111111", "positions_angstrom": [[2.506, 4.077, 12.489], [10.34, 3.944, 9.576], [2.112, 0.587, 9.601], [2.556, 7.418, 8.843], [1.605, 2.899, 13.074], [5.066, 2.742, 11.742], [2.048, 0.667, 8.016], [3.734, 3.728, 6.082], [1.686, 9.552, 9.982], [0.396, 8.59, 7.798], [4.088, 7.032, 8.492], [5.14, 9.681, 6.963], [4.251, 5.845, 7.405], [2.52, 1.596, 13.33], [5.543, 8.279, 15.86], [9.307, 5.693, 11.899], [0.117, 7.32, 10.033], [2.406, 6.604, 12.141], [7.866, 5.01, 7.693], [4.957, 4.532, 6.766], [5.914, 10.472, 8.165], [8.306, 10.444, 9.348], [1.022, 4.642, 8.656], [4.654, 8.32, 7.702], [6.363, 1.202, 10.363], [6.274, 9.001, 10.294], [7.579, 8.41, 7.994], [7.849, 2.363, 8.432], [10.387, 2.655, 10.595], [9.134, 9.117, 5.921], [0.321, 2.885, 12.118], [1.551, 3.405, 7.744], [6.807, 4.155, 10.091], [1.189, 8.236, 9.146], [4.718, 0.341, 15.098], [9.324, 7.075, 11.006], [1.958, 9.482, 13.904], [7.139, 3.821, 8.512], [4.464, 5.073, 11.229], [9.204, 5.132, 5.55], [2.848, 5.223, 11.387], [6.347, 9.361, 5.888], [3.873, 10.435, 6.29], [2.131, 5.013, 9.878], [6.338, 7.418, 10.564], [7.524, 7.031, 5.807], [6.866, 4.561, 12.556], [0.95, 1.564, 10.093], [2.306, 0.413, 6.432], [3.581, 1.099, 10.101], [7.704, 5.474, 6.144], [7.001, 9.549, 8.988], [0.225, 5.644, 5.938], [2.143, 3.384, 6.202], [7.676, 8.526, 6.368], [5.615, 3.677, 7.983], [6.231, 4.824, 5.738], [2.024, 1.841, 5.699], [5.21, 6.763, 9.611], [8.894, 2.074, 10.784], [0.423, 7.21, 5.482], [0.58, 5.734, 7.531], [1.295, 9.807, 5.766], [1.266, 4.502, 5.373], [0.193, 8.676, 6.206], [5.796, 4.151, 11.39], [8.239, 5.253, 13.072], [7.844, 1.431, 9.766], [7.881, 6.989, 10.248], [1.699, 9.614, 17.096], [4.668, 0.165, 12.188], [4.904, 1.29, 11.054], [8.668, 7.086, 22.548], [9.026, 1.293, 18.116], [6.919, 9.839, 24.322], [5.171, 8.55, 23.942], [3.236, 10.035, 16.86], [1.673, 4.566, 22.358], [2.619, 6.086, 15.439], [3.423, 2.156, 24.381], [6.053, 3.164, 18.233], [3.378, 0.525, 20.773], [-0.29, 8.175, 20.616], [8.675, 3.308, 23.946], [-0.08, 0.722, 22.848], [5.177, 4.558, 22.362], [-0.076, 2.156, 24.375], [2.025, 1.827, 17.94], [0.142, 0.332, 20.664], [5.063, 0.814, 18.572], [8.669, 8.551, 23.941], [7.123, 1.523, 18.856], [3.416, 9.841, 24.316], [6.92, 7.399, 24.369], [3.377, 5.91, 20.702], [8.502, 8.985, 18.516], [8.691, 8.593, 16.135], [5.151, 8.749, 18.472], [6.92, 5.967, 22.842], [0.928, 6.216, 16.729], [3.33, 3.418, 19.708], [9.307, 2.314, 15.574], [4.88, 9.944, 20.226], [0.32, 3.057, 19.821], [1.452, 9.033, 20.547], [3.418, 7.401, 24.368], [3.42, 4.596, 24.314], [1.863, 4.671, 20.131], [8.98, 0.354, 16.172], [-0.084, 9.842, 24.313], [3.419, 5.97, 22.842], [4.882, 6.93, 19.747], [6.552, 8.005, 20.581], [6.925, 2.154, 24.383], [3.421, 0.722, 22.854], [-0.078, 4.597, 24.31], [2.172, 7.482, 13.928], [5.174, 9.809, 22.364], [1.671, 7.089, 22.544], [5.175, 3.305, 23.949], [1.673, 1.837, 22.56], [9.044, 4.111, 13.935], [5.17, 7.083, 22.552], [-0.017, 5.516, 20.755], [1.668, 9.812, 22.358], [8.673, 4.562, 22.359], [1.674, 3.308, 23.944], [5.174, 1.834, 22.567], [0.421, 1.217, 18.868], [6.971, 10.632, 20.43], [8.671, 1.837, 22.562], [6.922, 0.72, 22.855], [8.581, 4.542, 18.414], [0.403, 10.57, 16.726], [3.8, 3.643, 16.473], [1.67, 8.553, 23.938], [3.493, 8.411, 20.385], [3.833, 2.471, 18.161], [-0.08, 5.972, 22.836], [6.925, 4.595, 24.317], [8.665, 9.812, 22.362], [9.16, 4.053, 20.26], [8.311, 8.873, 20.541], [-0.079, 7.401, 24.364], [4.68, 6.034, 17.904], [5.2, 9.803, 16.834], [5.004, 5.964, 14.395], [4.43, 5.333, 16.133], [0.183, 7.295, 14.362], [3.554, 10.492, 13.714], [0.886, 3.25, 14.513], [9.324, 8.305, 12.078], [5.84, 7.616, 13.933], [10.21, 4.662, 16.08], [9.864, 7.041, 17.705], [5.97, 7.176, 12.088], [6.958, 0.256, 16.846], [1.45, 9.743, 18.712], [9.963, 3.579, 15.054], [9.501, 10.179, 14.332], [1.707, 5.505, 18.317], [8.595, 7.834, 17.488], [7.398, 6.917, 17.603], [7.211, 8.933, 13.884], [1.565, 8.132, 16.524], [4.143, 8.479, 13.662], [7.766, 2.671, 20.271], [6.382, 5.511, 19.893], [7.896, 6.557, 13.987], [6.28, 4.86, 16.264], [6.811, 4.968, 18.112], [9.086, 8.416, 13.956]]}, "run_times": ["melt and quench of 2 cells with the learned potential PET-MAD, 64 runs (172 atoms): 3,131 to 8,071 s each on 4 vCPUs (AMD EPYC).", "r²SCAN relaxation, 128 runs (172 atoms): 114 to 1,486 s each on 16 vCPUs (AMD EPYC, Intel Xeon).", "HSE06 single point, 4 runs (172 atoms): 612 to 1,026 s each on 16 vCPUs (AMD EPYC, Intel Xeon)."]}